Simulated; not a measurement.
{"subject": "SnO₂ with Nb on 4.17% of the Sn sites (1.1×10²¹ cm⁻³)", "series": ["Dopants on 4.17% of the Sn sites of SnO₂ (1.1×10²¹ cm⁻³)", "Nb on Sn in SnO₂"], "host": {"name": "SnO₂", "space_group": "P4_2/mnm", "conventional_vectors_ang": {"a": [4.759, 0.0, 0.0], "b": [0.0, 4.759, 0.0], "c": [0.0, 0.0, 3.201]}, "about": "Its lattice was relaxed beforehand in our DFT code, with r²SCAN.", "conduction_edge_at": "Γ", "valence_edge_at": "Γ"}, "cell": {"about": "One neutral dopant in a periodic cell with the undoped lattice, so the dopants form an ordered array, all of them substitutional, with no pairs, clusters or compensating defects. It doesn't show whether so much can be dissolved, or how much of it would be active in a real sample. In particular, one neutral dopant can't form a negative DX centre by taking another's electron.", "formula": "Sn23O48Nb", "nearest_dopants_apart_ang": 9.5, "vectors_ang": [[0.0, 9.519, 0.0], [-9.519, 0.0, 0.0], [4.759, 4.759, 9.603]]}, "structure": {"method": "r²SCAN in VASP 6.6.1 (our patched build), on a k-mesh of 3×3×3, through Γ, with our own optimiser. PBEsol first relaxed 6 starts with no symmetry in a cell of 72 atoms: the dopant on its site, with its neighbours moved out or in, with a bond broken in either of two ways, and shaken. r²SCAN then relaxed the lowest few there, each with the symmetry that it nearly had, and the best once more with no symmetry and a bond stretched. A form with less symmetry is taken only if it's lower by about 0.03 eV. In r²SCAN, a dopant whose valence differs from the replaced atom's began with a moment, and unless one is given lost it, or was lower without it. A hybrid's own relaxation, which wasn't run, might trap a carrier that this leaves free.", "site": "Sn site, beside 6 O", "point_group": "mmm", "keeps_the_site's_symmetry": true, "dopant's_move_ang": 0.0, "bonds_ang": ["O 2.022", "O 2.022", "O 2.047", "O 2.047", "O 2.047", "O 2.047"], "the_replaced_atom's_bonds_ang": ["O 2.058", "O 2.058", "O 2.067", "O 2.067", "O 2.067", "O 2.067"], "atoms_near_the_dopant_ang": ["Nb 0.000 0.000 0.000", "O 1.430 1.430 0.000", "O -1.430 -1.430 0.000", "O -0.913 0.913 1.588", "O 0.913 -0.913 1.588", "O -0.913 0.913 -1.588", "O 0.913 -0.913 -1.588", "Sn 0.000 0.000 -3.215", "Sn 0.000 0.000 3.215", "O -3.304 1.454 0.000", "O -1.454 3.304 0.000", "O 1.454 -3.304 0.000", "O 3.304 -1.454 0.000", "Sn -2.375 2.375 1.599", "Sn -2.375 2.375 -1.599", "Sn 2.375 -2.375 1.599", "Sn 2.375 -2.375 -1.599", "Sn 2.382 2.382 1.604", "Sn 2.382 2.382 -1.604", "Sn -2.382 -2.382 1.604", "Sn -2.382 -2.382 -1.604", "O 1.456 1.456 -3.199", "O -1.456 -1.456 3.199", "O -1.456 -1.456 -3.199", "O 1.456 1.456 3.199"]}, "bands": {"method": "Each method is a self-consistent run in VASP 6.6.1 (our patched build) on the structure above, with a Gaussian smearing of 0.08 eV and no spin–orbit coupling. Our own script unfolds its orbitals by projecting them on the host's Bloch states. A doped cell's band edge is where most of the weight of the host's edge state has gone, so the dopant's own states may lie in the gap beyond it. Where the dopant splits degenerate states, an edge or valley is the mean of those that fold onto one k-point of the cell. Changes are from the same cell with no dopant, and an edge's own shift is against the mean potential at the cores of the host's atoms beyond the dopant's neighbours. A share on an atom is that of the weight within all the atoms' spheres. Carriers count as free where over half of their orbital (or 35%, if that gives a whole number of them) lies on the host's few states nearest the edge, or nearly all on its nearest dozen, and the edge itself holds some. Two filled orbitals that share one such state evenly count as one. The plane waves reach 430 eV, with the PAW files Nb_sv, O_GW and Sn_d. The undoped host's Fermi surface for that many carriers comes from fine k-meshes of its primitive cell, in the same method, at 0 K, and gives the rigid bands' values. The unfolded band's shift and slope at one pair of k-points then give the values with the dopant, and those with the same carriers in a uniform background in its place. Those points lie away from the array's Bragg planes, on HSE06's surface for the nearest of 0.5, 1, 2 or 3 carriers in the cell. An ordered array also slows an orbital just by mixing in the host's states that it folds nearby, as a random alloy wouldn't. So the slope is divided by that which the same mixture of up to 14 of the nearest would have in the rigid bands. The Fermi level and the edges keep the array's repulsion between those states, except among nearly level ones, whose mean is taken. The optical mass is ne²/ε₀ωp², with ωp unscreened, so a measured plasma edge lies lower by about √ε∞. It has no enhancement by phonons. None of these functionals has the carriers' dynamical screening, which narrows a real doped crystal's gap, and only the hybrid has part of their exchange. The absorption edge is the lowest vertical transition that the carriers don't block, whether or not it's allowed, with no excitons or band tails. The band that holds no carriers is taken to shift as its edge does. The array folds host states near the conduction edge onto each other, and the dopant's self-consistent potential mixes them. The scattering potential is the root-mean-square matrix element between those that first become nearly level, about 1.50 eV from the edge and 0.65 Å⁻¹ apart, times the cell's volume. Where a second band is nearly level at the same wavevector, the mean includes the element with it too, which may be zero by symmetry. In the Born approximation the rate of scattering between them goes as its square. It isn't a mobility, and says nothing of scattering between other states. It's left out where the dopant mixes them strongly with further levels. Levels are from the doped cell's valence edge, and their ranges are over the k-points that were run. The dopant's own are the states with over a quarter of their weight on it, within the energies that were looked at. For these levels, an edge that isn't well defined is taken as the undoped cell's, aligned by the potential at the cores, or, in a cell with no free carriers or partly filled band, as its lowest empty level, if that is higher.", "known_error": "The masses missed our check against measured plasma energies: for 10 pairs of host and dopant, HSE06's median error was 32%, and the meta-GGAs' 19 to 34%. In HSE06, Mo in In₂O₃ got no mass, and counts as a miss. P in Ge was within 1%, Sn in In₂O₃ about 10% too light, C in GaAs 45% too heavy, and Nb in SrTiO₃ 65% too light. Two labs' masses for Al in ZnO themselves differ by a factor of 1.8. The rise of the absorption edge, or of the Fermi level over the valence edge, missed our check: for 10 donors in oxides and GaN, HSE06's was always above the measured one, by a median of 0.24 eV, or 82%, and the meta-GGAs' by 0.23 to 0.29 eV. It had the right order in 39 of the 41 pairs of one lab's samples that differ by over 0.05 eV. The gap's narrowing by carriers missed our check: for Si in β-Ga₂O₃ and Zn in GaAs, HSE06 gave only about 12% of that inferred from measurements, and the meta-GGAs about 5%. Which of a dopant's carriers are bound, and its own levels, weren't checked against measurements, and one dopant in a cell can't be a mixture of charge states. Mo on 6.25% of In₂O₃'s In sites has no free electrons here in HSE06, though measured Mo-doped films have 2 to 5×10²⁰ cm⁻³. In our tests on F in ZnO and Al in Si, a cutoff of 620 eV with finer grids moved the meta-GGAs' change of gap, Fermi level and mass by at most 1%. For Al in 54 atoms of Si, a finer k-mesh moved HSE06's by 3%, 1% and under 1%. The array's shape matters. For 147 dopants in two shapes of cell, scaled to one concentration, r²SCAN's change of gap differed by a median of 0.012 eV (28% of it), and for one in ten by over 0.04 eV, or more than its own size. Between two shapes of cell, for 120 donors and acceptors in r²SCAN, the dopant's effect on the Fermi level differed by a median of 0.006 eV (2% of its depth), and for one in ten by over 0.04 eV (9%). Its effect on the mass differed by under 4% of the mass for nine in ten. ", "HSE06, a screened hybrid": {"k_mesh": "2×2×2, shifted off Γ", "spin": "It was started with a moment, and the array's moments are all parallel. An edge's level is the two spins' mean.", "outcome": "It gives no free carriers.", "moment_bohr_magnetons": {"cell": 1.0, "in_the_dopant's_sphere": 0.76, "in_its_neighbours'": -0.06}, "undoped_gap_eV": 2.828, "conduction_edge": {"note": "It isn't well defined, since the dopant spreads its weight over levels that lie well apart.", "split_in_the_majority_spin_between": [{"shift_eV": 0.069, "weight_percent": 40}, {"shift_eV": 0.224, "weight_percent": 55}]}, "valence_edge": {"shift_eV": 0.016, "weight_kept_percent": 99, "on_the_dopant_percent": 0.0, "minority_spin_over_majority_eV": -0.006}, "gap_between_the_cell's_filled_and_empty_bands_at_the_k_points_run_eV": 0.037, "conduction_band_at_the_level_that_one_electron_for_each_dopant_would_reach": {"slope_over_the_undoped_band's": 0.95, "with_only_the_seven_nearest_put_down_to_the_array": 0.95, "with_the_array's_own_slowing": 0.93, "weight_kept_percent": 96, "on_the_dopant_percent": 0.4, "on_the_replaced_atom_when_undoped_percent": 2.3}, "dopant's_own_levels": [{"shell": "d", "lies": "in the gap", "spin": "majority", "mean_eV": 2.94, "range_eV": [2.93, 2.94], "filled_percent": 100, "on_the_dopant_percent": 76}, {"shell": "d", "lies": "in the conduction band", "spin": "majority", "mean_eV": 5.71, "range_eV": [5.49, 5.86], "filled_percent": 0, "on_the_dopant_percent": 72}, {"shell": "d", "lies": "in the conduction band", "spin": "minority", "mean_eV": 6.03, "range_eV": [5.73, 6.55], "filled_percent": 0, "on_the_dopant_percent": 60}], "energies_looked_at_eV": [-1.2, 6.5]}, "r²SCAN, a meta-GGA": {"k_mesh": "4×4×4, shifted off Γ", "spin": "It was started with a moment, and the array's moments are all parallel. An edge's level is the two spins' mean.", "outcome": "States that aren't host-like lie at the Fermi level and pin it, so each dopant gives about 0.29 free electrons to the host's conduction band, or 3.3×10²⁰ cm⁻³. That is our estimate of what the band holds once it has one Fermi level with those states, whose own levels are held fixed. The run's coarse k-mesh counts 0.21. It's more sensitive still to the dopant's bonds, which are r²SCAN's in every method. ", "moment_bohr_magnetons": {"in_the_dopant's_sphere": 0.58, "in_its_neighbours'": -0.05}, "undoped_gap_eV": 1.787, "gap_change_eV": 0.162, "conduction_edge": {"shift_eV": 0.144, "weight_kept_percent": 94, "on_the_dopant_percent": 0.9, "minority_spin_over_majority_eV": 0.014}, "valence_edge": {"shift_eV": -0.018, "weight_kept_percent": 100, "on_the_dopant_percent": 0.0, "minority_spin_over_majority_eV": -0.001}, "free_electrons": {"with_the_dopant": {"fermi_level_above_the_conduction_edge_eV": 0.627, "fermi_level_above_the_valence_edge_eV": 2.576, "absorption_edge's_rise_eV": 0.878}, "undoped_with_rigid_bands": {"fermi_level_above_the_conduction_edge_eV": 0.664, "absorption_edge's_rise_eV": 0.753, "optical_mass_in_electron_masses": 0.31, "optical_mass_by_axis": {"across c": 0.332, "along c": 0.273}, "unscreened_plasma_energy_eV": 1.22, "states_at_the_fermi_level_per_eV_cm3": 8.9e+20}, "rigid_bands'_change_with_spin_orbit_coupling": {"fermi_level's_depth_eV": -0.001, "optical_mass_percent": 0}}, "conduction_band_at_the_level_that_0.5_electrons_for_each_dopant_would_reach": {"slope_over_the_undoped_band's": 0.96, "with_only_the_seven_nearest_put_down_to_the_array": 0.95, "with_the_array's_own_slowing": 0.93, "weight_kept_percent": 95, "on_the_dopant_percent": 0.6, "mostly_in_its_shell": "d", "on_the_replaced_atom_when_undoped_percent": 2.3}, "scattering_potential_for_electrons_eV_ang3": 61.0, "dopant's_own_levels": [{"shell": "d", "lies": "in the conduction band", "spin": "majority", "mean_eV": 2.57, "range_eV": [2.53, 2.59], "filled_percent": 78, "on_the_dopant_percent": 74}, {"shell": "d", "lies": "in the conduction band", "spin": "majority", "mean_eV": 4.01, "range_eV": [3.74, 4.24], "filled_percent": 0, "on_the_dopant_percent": 70}, {"shell": "d", "lies": "in the conduction band", "spin": "minority", "mean_eV": 4.25, "range_eV": [3.9, 4.53], "filled_percent": 0, "on_the_dopant_percent": 62}], "energies_looked_at_eV": [-1.2, 5.4], "notes": ["The sampled k-points lie too far beyond this Fermi surface to give a mass with the dopant."]}, "TASK, a meta-GGA made for band gaps": {"k_mesh": "4×4×4, shifted off Γ", "spin": "It was started with a moment, and the array's moments are all parallel. An edge's level is the two spins' mean.", "outcome": "States that aren't host-like lie at the Fermi level and pin it, so each dopant gives about 0.08 free electrons to the host's conduction band, or 9.2×10¹⁹ cm⁻³. That is our estimate of what the band holds once it has one Fermi level with those states, whose own levels are held fixed. The run's coarse k-mesh counts 0.09. It's more sensitive still to the dopant's bonds, which are r²SCAN's in every method. ", "moment_bohr_magnetons": {"cell": 0.91, "in_the_dopant's_sphere": 0.73, "in_its_neighbours'": -0.13}, "undoped_gap_eV": 2.653, "gap_change_eV": 0.152, "conduction_edge": {"shift_eV": 0.145, "weight_kept_percent": 91, "on_the_dopant_percent": 2.4, "minority_spin_over_majority_eV": 0.03}, "valence_edge": {"shift_eV": -0.007, "weight_kept_percent": 100, "on_the_dopant_percent": 0.0, "minority_spin_over_majority_eV": -0.007}, "free_electrons": {"with_the_dopant": {"fermi_level_above_the_conduction_edge_eV": 0.259, "fermi_level_above_the_valence_edge_eV": 3.064, "absorption_edge's_rise_eV": 0.448}, "undoped_with_rigid_bands": {"fermi_level_above_the_conduction_edge_eV": 0.275, "absorption_edge's_rise_eV": 0.313, "optical_mass_in_electron_masses": 0.286, "optical_mass_by_axis": {"across c": 0.307, "along c": 0.252}, "unscreened_plasma_energy_eV": 0.665, "states_at_the_fermi_level_per_eV_cm3": 5.3e+20}}, "conduction_band_at_the_level_that_one_electron_for_each_dopant_would_reach": {"slope_over_the_undoped_band's": 0.95, "with_only_the_seven_nearest_put_down_to_the_array": 0.95, "with_the_array's_own_slowing": 0.92, "weight_kept_percent": 95, "on_the_dopant_percent": 0.5, "on_the_replaced_atom_when_undoped_percent": 2.3}, "scattering_potential_for_electrons_eV_ang3": 68.0, "dopant's_own_levels": [{"shell": "d", "lies": "in the conduction band", "spin": "majority", "mean_eV": 3.04, "range_eV": [3.02, 3.05], "filled_percent": 91, "on_the_dopant_percent": 76}, {"shell": "d", "lies": "in the conduction band", "spin": "majority", "mean_eV": 4.58, "range_eV": [4.38, 4.7], "filled_percent": 0, "on_the_dopant_percent": 72}, {"shell": "d", "lies": "in the conduction band", "spin": "minority", "mean_eV": 5.24, "range_eV": [4.76, 5.64], "filled_percent": 0, "on_the_dopant_percent": 62}], "energies_looked_at_eV": [-1.2, 6.3], "notes": ["The sampled k-points lie too far beyond this Fermi surface to give a mass with the dopant."]}, "LAK, a meta-GGA made for gaps and bonding": {"k_mesh": "4×4×4, shifted off Γ", "spin": "It was started with a moment, and the array's moments are all parallel. An edge's level is the two spins' mean.", "outcome": "States that aren't host-like lie at the Fermi level and pin it, so each dopant gives about 0.1 free electrons to the host's conduction band, or 1.1×10²⁰ cm⁻³. That is our estimate of what the band holds once it has one Fermi level with those states, whose own levels are held fixed. The run's coarse k-mesh counts 0.11. It's more sensitive still to the dopant's bonds, which are r²SCAN's in every method. ", "moment_bohr_magnetons": {"cell": 0.88, "in_the_dopant's_sphere": 0.67, "in_its_neighbours'": -0.04}, "undoped_gap_eV": 2.197, "gap_change_eV": 0.15, "conduction_edge": {"shift_eV": 0.145, "weight_kept_percent": 91, "on_the_dopant_percent": 2.0, "minority_spin_over_majority_eV": 0.018}, "valence_edge": {"shift_eV": -0.006, "weight_kept_percent": 100, "on_the_dopant_percent": 0.0, "minority_spin_over_majority_eV": -0.002}, "free_electrons": {"with_the_dopant": {"fermi_level_above_the_conduction_edge_eV": 0.317, "fermi_level_above_the_valence_edge_eV": 2.664, "absorption_edge's_rise_eV": 0.512}, "undoped_with_rigid_bands": {"fermi_level_above_the_conduction_edge_eV": 0.334, "absorption_edge's_rise_eV": 0.379, "optical_mass_in_electron_masses": 0.28, "optical_mass_by_axis": {"across c": 0.299, "along c": 0.248}, "unscreened_plasma_energy_eV": 0.753, "states_at_the_fermi_level_per_eV_cm3": 5.6e+20}}, "conduction_band_at_the_level_that_0.5_electrons_for_each_dopant_would_reach": {"slope_over_the_undoped_band's": 0.96, "with_only_the_seven_nearest_put_down_to_the_array": 0.96, "with_the_array's_own_slowing": 0.93, "weight_kept_percent": 96, "on_the_dopant_percent": 0.4, "on_the_replaced_atom_when_undoped_percent": 2.4}, "scattering_potential_for_electrons_eV_ang3": 63.0, "dopant's_own_levels": [{"shell": "d", "lies": "in the conduction band", "spin": "majority", "mean_eV": 2.64, "range_eV": [2.61, 2.65], "filled_percent": 89, "on_the_dopant_percent": 76}, {"shell": "d", "lies": "in the conduction band", "spin": "majority", "mean_eV": 4.29, "range_eV": [4.06, 4.43], "filled_percent": 0, "on_the_dopant_percent": 72}, {"shell": "d", "lies": "in the conduction band", "spin": "minority", "mean_eV": 4.69, "range_eV": [4.33, 5.01], "filled_percent": 0, "on_the_dopant_percent": 63}], "energies_looked_at_eV": [-1.2, 5.8], "notes": ["The sampled k-points lie too far beyond this Fermi surface to give a mass with the dopant."]}}, "run_times": ["PBEsol relaxation of a doped cell in VASP, 6 runs (72 atoms): 274 to 1,068 s each on 16 vCPUs (AMD EPYC, Intel Xeon).", "r²SCAN relaxation of a doped cell in VASP, 6 runs (72 atoms): 1,329 to 4,486 s each on 32 vCPUs (AMD EPYC, Intel Xeon).", "r²SCAN stress of the doped cell in VASP (72 atoms): 2,413 s on 32 vCPUs (AMD EPYC).", "r²SCAN stress of the undoped cell in VASP (72 atoms): 1,057 s on 32 vCPUs (AMD EPYC).", "r²SCAN bands of the doped cell in VASP (72 atoms): 2,194 s on 32 vCPUs (AMD EPYC).", "r²SCAN bands of the undoped cell in VASP (72 atoms): 805 s on 32 vCPUs (AMD EPYC).", "TASK bands of the doped cell in VASP (72 atoms): 1,676 s on 32 vCPUs (AMD EPYC).", "TASK bands of the undoped cell in VASP (72 atoms): 666 s on 32 vCPUs (AMD EPYC).", "LAK bands of the doped cell in VASP (72 atoms): 1,670 s on 32 vCPUs (AMD EPYC).", "LAK bands of the undoped cell in VASP (72 atoms): 565 s on 32 vCPUs (AMD EPYC).", "HSE06 bands of the doped cell in VASP (72 atoms): 13,919 s on 32 vCPUs (AMD EPYC).", "HSE06 bands of the undoped cell in VASP (72 atoms): 6,934 s on 32 vCPUs (AMD EPYC)."]}